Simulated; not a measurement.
{"formula": "Rb2MgIBr3", "space_group": "Immm", "property": "electric field gradients and quadrupole couplings", "method": {"name": "r²SCAN+rVV10", "program": "dft", "known_error": "In our tests on 74 crystals, 83 quadrupole couplings of various elements lay typically 10% from the measured ones, and within 25% four times in five, though small ones can be far off."}, "notes": ["The gradients are for atoms at rest. Vzz is the tensor's principal value of largest size. A coupling is the size of eQVzz/h, for the isotope's tabulated quadrupole moment Q (Stone, IAEA, INDC(NDS)-0833, 2021). A site's number counts its element's sites in the structure's order.", "Spin–orbit coupling is left out, which can move the gradients at and beside I. In our tests it moved some heavy elements' by next to nothing, and Bi's in Bi₂Se₃ by over half.", "The remaining notes are on the crystal's structure and ground state.", "The gap of a halide in r²SCAN+rVV10 is typically 25 to 35% too narrow, by our tests.", "With spin–orbit coupling a gap in r²SCAN+rVV10 is usually too narrow, so it needn't be nearer the real one than the gap without."], "structure": {"cell": {"a": 5.305, "b": 5.683, "c": 16.98}, "sites": [["Rb", "4i", 0, 0, 0.3548], ["Mg", "2a", 0, 0, 0], ["I", "2d", 0.5, 0, 0.5], ["Br", "2b", 0, 0.5, 0.5], ["Br", "4i", 0, 0, 0.1575]], "relaxed_in": "r²SCAN+rVV10", "starting_structure": "a calculated one from the Alexandria database"}, "values": {"sites": {"Rb": {"Vzz_1e21_V_per_m2": -1.81, "asymmetry": 0.33, "isotope": "87Rb", "quadrupole_coupling_size_MHz": 5.85, "highest_NQR_line_MHz": 2.98}, "Mg": {"Vzz_1e21_V_per_m2": -0.59, "asymmetry": 0.58, "isotope": "25Mg", "quadrupole_coupling_size_MHz": 2.83, "highest_NQR_line_MHz": 0.802}, "I": {"Vzz_1e21_V_per_m2": 22.7, "asymmetry": 0.11, "isotope": "127I", "quadrupole_coupling_size_MHz": 378, "highest_NQR_line_MHz": 113}, "Br1": {"Vzz_1e21_V_per_m2": 17.9, "asymmetry": 0.21, "Vzz_axis": "along a (towards a neighbouring Mg)", "isotope": "79Br", "quadrupole_coupling_size_MHz": 133, "highest_NQR_line_MHz": 67.2}, "Br2": {"Vzz_1e21_V_per_m2": 10.5, "asymmetry": 0.14, "Vzz_axis": "along c (towards a neighbouring Mg)", "isotope": "79Br", "quadrupole_coupling_size_MHz": 78.2, "highest_NQR_line_MHz": 39.2}}}, "ground_state": {"method": "r²SCAN+rVV10", "program": "dft", "energy_above_hull_meV_per_atom": 66, "magnetic_order": "none"}, "notes_on_the_results": {"notes": ["By Löwdin's projections, Br1's p orbital along the axis of Vzz holds 1.85 electrons, and the two across it 1.96 each on average; Br2's p orbital along the axis of Vzz holds 1.87 electrons, and the two across it 1.95 each on average. These counts move charge from anions to cations, so they compare only between sites with like neighbours, and to about 0.03 electron. In our tests an imbalance of under 0.2 electron followed the gradient poorly."]}, "run_times": {"this_property": ["r²SCAN+rVV10 single point with electric field gradients (7 atoms, 147 k-points): 13 s on 4 vCPUs (Intel Xeon).", "r²SCAN+rVV10 single point (7 atoms, 147 k-points): 22 s on 4 vCPUs (Intel Xeon).", "Together these used 2.3 vCPU-minutes."]}}